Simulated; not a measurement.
{"material": "amorphous Ti₀.₆Hf₀.₄O₂ on GaN", "family": "amorphous insulators on GaN and silicon carbide", "design": {"channel": "GaN", "host": "Ti", "guest": "Hf", "share": 0.4, "nitrogen": 0}, "what": "band alignment of amorphous Ti₀.₆Hf₀.₄O₂ on GaN(0001)", "method": "The line-up is the mean of 10 stacks in r²SCAN, and the insulator's edges are the median of 6 vibrating cells in dielectric-dependent PBE0. All were quenched with the learned potential PET-MAD. The channel's edges are HSE06's, with spin–orbit coupling. The code is our DFT code, but for the channel's lattice and spin–orbit shift and the permittivity, which are VASP's. The interfaces are abrupt, with no interlayer. A stack has a gap if r²SCAN gives it over 0.3 eV at its one k-point. The others are averaged in, and the barriers are unsound if they are the majority. The optical permittivity is from r²SCAN in VASP.", "check_against_measurements": {"summary": "Barriers for holes were compared with 18 photoemission values from three groups, mostly of simple oxides on GaN. A change of insulator within one group's values was 0.63 eV off, against 1.03 eV for predicting no change, but among the metal oxides alone it was hardly better than predicting no change. Barriers for electrons failed the same check (1.6 eV off, no better than no change), and oxynitrides, the interface's own dipole and the other properties are unchecked.", "properties": {"barrier for holes": {"bar": "missed, with an error in a change of 0.63 eV, where 0.5 was allowed and predicting no change gives 1.03", "least_change_taken_as_resolved": "0.65 eV"}}, "failed": {"barrier for electrons": "an error in a change of 1.63 eV, against a bar of 0.50 and 1.60 for predicting no change"}}, "known_limit": "Against 12 measured cases on GaN and SiC, ten of this method's conduction edges were within about 0.8 eV, as often high as low. MgO's was about 3 eV too low, and that of an oxide of Al and Ti 1.5 eV too high. So a change in the barrier for electrons between insulators was no better than predicting none.", "caveats": ["By our own rule, a cell is partly crystallised if its cations' strongest Bragg peak is over half a perfect crystal's. Glassy ones have 0.15 to 0.4 of it, and some lie between.", "The hybrid's gaps of these glasses can miss those of real films by about 2 eV either way. Silica's is 9.9 eV against a measured 8.9 (Afanas'ev and Stesmans, 2000), and MgO's barriers on GaN are 2.3 eV for holes and 0.1 for electrons, against a measured 1.2 and 2.8 (Supardan and colleagues, 2019)."], "against_photoemission": "This very pair wasn't compared. In the check's TiO₂ on GaN, the insulator's conduction edge over the channel's valence edge is 0.53 eV above one group's measured value, and the barrier for holes is 0.34 eV above one group's measured value. This design may miss by another amount.", "percent_of_stacks_with_a_gap": 100.0, "channel_gap_ev": 3.154, "values": {"electron_barrier_ev": 0.824, "hole_barrier_ev": 0.936, "insulator_gap_ev": 4.914, "density_g_cm3": 5.607, "optical_permittivity": 4.509}, "standard_errors_of_sampling": {"electron_barrier_ev": 0.073, "hole_barrier_ev": 0.039, "insulator_gap_ev": 0.087, "density_g_cm3": 0.078, "optical_permittivity": 0.066}, "partly_crystallised_but_counted_with_the_rest": {"stacks": "0 of 10", "cells_of_the_glass": "0 of 6"}, "definitions": "The barrier for holes is the channel's valence edge less the insulator's, and that for electrons is the insulator's conduction edge less the channel's. By our own rule, the glass's valence edge passes over one filled level for every 20 anions, which in oxides usually puts it 0.2 to 0.7 eV under the highest, and with nitrogen can put it further. Its conduction edge passes over up to as many empty levels that are spread over fewer than ten atoms.", "run_times": ["r²SCAN and HSE06 on the channel's crystal in our DFT code (4 atoms): 11 s on 16 vCPUs (Intel Xeon).", "melt, quench and vibrations of the glass with PET-MAD, 6 runs (105 atoms): 894 to 1,101 s each on 4 vCPUs (Intel Xeon).", "r²SCAN relaxation of the glass in our DFT code, 6 runs (105 atoms): 194 to 494 s each on 16 vCPUs (AMD EPYC).", "levels of the glass in our DFT code, once with HSE06 and twice with dielectric-dependent PBE0, 6 runs (105 atoms): 345 to 821 s each on 16 vCPUs (AMD EPYC, Intel Xeon).", "melt and quench of the insulator on the channel with PET-MAD, 10 runs (282 atoms): 1,257 to 3,407 s each on 16 vCPUs (AMD EPYC).", "r²SCAN relaxation of the stack in our DFT code, 10 runs (372 atoms): 469 to 1,020 s each on 16 vCPUs (AMD EPYC, Intel Xeon)."]}